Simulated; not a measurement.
{"formula": "Ca2YSn9", "space_group": "P4/mmm", "property": "optical response and colour of a metal", "method": {"name": "r²SCAN", "program": "dft", "known_error": "In our tests on 21 metals, its reflectance near 633 nm missed the measured one by 4 percentage points in the median, but by 19 to 28 in copper, TiN and AuAl₂, and in an earlier test by 38 in VN."}, "notes": ["The spectrum is that of independent particles, without local fields or spin–orbit coupling. The free electrons' damping isn't calculated, but taken as 0.1 eV. The transitions between bands are smeared by 0.1 eV, and their lifetimes, which would smooth peaks and dips, are left out.", "A reflectance is a flat surface's at normal incidence, and the colour is that of its mirror reflection in daylight. They and ε are means over polarisations. The film is free-standing and has that mean ε, and the sunlight is AM1.5G. The sphere is far smaller than the wavelength, and a value for a range is a mean over photon energy.", "The lowest plasmon is taken as the first energy at which ε₁ rises through zero with an ε₂ under 2, or under 5 if that zero is sharp. The strongest peak of energy loss can lie far higher. Over 8 eV ε₁ often grazes zero, so the plasmon can be many eV wide, and another zero could have counted. Its energy hasn't been tested against measurement.", "The remaining notes are on the crystal's structure and ground state.", "r²SCAN puts grey tin, the reference for Sn, about 0.1 eV per atom too far below white tin, the metal (against the real difference in Mehl et al., arXiv:2010.07168). So a metal's formation energy can be about 0.1 eV too high for each Sn atom, as our fit to measured intermetallics also finds, with a wide scatter. That changes its energy above the hull only where elemental Sn is a competing phase."], "values": {"unscreened_plasma_energy_of_free_electrons_eV": 5.69, "polarisation_of_plasmon_and_onset": "none, as they are those of the mean ε", "lowest_plasmon_eV": 13.49, "interband_onset_eV": null, "reflectance_percent": {"450 nm": 75, "550 nm": 81, "633 nm": 81, "650 nm": 81}, "permittivity_at_633_nm": {"ε1": -29, "ε2": 23}, "interband_ε2": {"0.5 eV": 128, "0.75 eV": 110, "1 eV": 80, "1.25 eV": 51, "1.5 eV": 40, "2 eV": 21, "3 eV": 9.2, "5 eV": 5.5}, "plasmonic_quality_−ε1/ε2_at_633_nm": 1.3, "colour_CIELAB": {"L*": 92, "a*": -1, "b*": 4, "C*": 5}, "sunlight_absorbed_by_an_opaque_piece_percent": 20, "daylight_through_a_10_nm_film_percent": 18, "width_of_hyperbolic_range_eV": 0.0, "absorption_of_a_small_sphere_in_water_um2_per_um3": {"400 to 700 nm": 10, "700 to 1350 nm": 1.9}, "mean_interband_ε2_from_800_to_2500_nm": 79}, "structure": {"cell": {"a": 4.719, "c": 14.155}, "sites": [["Ca", "2g", 0, 0, 0.3318], ["Y", "1a", 0, 0, 0], ["Sn", "1c", 0.5, 0.5, 0], ["Sn", "2e", 0, 0.5, 0.5], ["Sn", "2h", 0.5, 0.5, 0.3346], ["Sn", "4i", 0, 0.5, 0.1659]], "relaxed_in": "r²SCAN", "starting_structure": "a calculated one from the Alexandria database"}, "ground_state": {"method": "r²SCAN", "program": "dft", "energy_above_hull_meV_per_atom": 55, "magnetic_order": "none"}, "notes_on_the_results": {"notes": ["The free electrons' plasma energy is 5.69 eV (5.7 across c and 5.8 along c). With the transitions between bands, the lowest plasmon lies at 13.49 eV, where the mean ε₁ rises through zero and ε₂, with the free electrons' part, is 0.15.", "The mean ε₂ of the transitions between bands is already over 1 at 0.3 eV, the lowest energy that is looked at, so no onset is given. A clear window, in which it stays under 1 just above the plasmon, is looked for only where the plasmon lies under 5 eV.", "The absorption of a small sphere of it in water has no strong, clear peak between 0.5 and 5 eV, but rises to 92 μm² per μm³ by 5 eV. The sphere's plasmon needs ε₁ near −3.5 and a small ε₂."]}, "run_times": {"this_property": ["r²SCAN single point with independent-particle optics (12 atoms, 243 k-points, 182 bands, k·p interpolation between the k-points): 4.4 min on 4 vCPUs (AMD EPYC)."]}}